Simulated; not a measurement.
{"formula": "CoNiSi", "space_group": "Pnma", "property": "surface energy and work function", "of": {"face": "(0 1 3)", "termination": "CoNiSi, with CoNiSi at 0.36 Å beneath it as cut"}, "method": {"name": "r²SCAN on a slab", "program": "dft", "known_error": "In our r²SCAN tests on four faces of Fe and Ni, work functions were 0.25 to 1.0 eV too low, and Fe's mean surface energy matched measurement; other magnets' are untested."}, "notes": ["The slab was started in the crystal's magnetic order, and no other was tried at the face.", "The surface stress is rough: in our test on one face of a metal, it went from 0.8 to 1.9 N/m with the mesh and the thickness.", "The moments are sizes, for each element's outermost atoms, however deep those lie. Each is within a sphere whose radius is about 0.4 of its atom's shortest bond, so a change in that bond at the face changes the value by that alone.", "The cut breaks 24.9 Co–Ni (2.54 to 2.67 Å), 18.6 Co–Si (2.32 to 2.55 Å), 12.4 Ni–Si (2.29 to 2.30 Å) and 3.1 Ni–Ni (2.64 Å) bonds per nm², for the two new faces together.", "The slab is bare and stoichiometric. A learned potential (PET-OMat) chose its cut and starting positions, from which r²SCAN relaxed it. A reconstruction may have been missed, and no other thickness was tried.", "The remaining notes are on the crystal's structure and ground state.", "r²SCAN puts the magnetic metals Cr, Fe and Co too low in energy beside many of their compounds, so one that has been made can seem unstable, most of all where that element is among its competing phases.", "r²SCAN can give a metal moments that are too large, or that the real one lacks, and can choose the wrong order."], "caution": "The crystal's structure or ground state is in some doubt; see the notes after the results.", "structure": {"cell": {"a": 4.907, "b": 3.7, "c": 7.031}, "sites": [["Co", "4c", 0.0405, 0.25, 0.2119], ["Ni", "4c", 0.1727, 0.25, 0.561], ["Si", "4c", 0.2077, 0.25, 0.8875]], "relaxed_in": "r²SCAN", "starting_structure": "a calculated one from the Materials Project", "slab": {"atoms": 72, "thickness_A": 11.9, "surface_cell": {"a": 4.91, "b": 13.12, "gamma": 90.0}}}, "values": {"surface_energy_J_per_m2": 1.98, "work_function_eV": 5.01, "tensile_surface_stress_averaged_over_directions_N_per_m": 3.5, "outer_atoms_move_out_from_slab_middle_A": {"Ni": -0.02, "Si": 0.0, "Co": -0.15}, "moment_within_spheres_of_topmost_atoms_μB": {"Co": 1.69}, "their_moment_within_spheres_in_the_crystal_μB": {"Co": 1.2}}, "ground_state": {"method": "r²SCAN", "program": "dft", "energy_above_hull_meV_per_atom": 6, "magnetic_order": "antiferromagnetic", "kind_of_order_is_decided_in_this_method": false}, "notes_on_the_results": {"notes": ["The remaining notes are on the crystal's structure and ground state.", "The magnetic order is undecided, since the lowest states are too close to rank with confidence."]}, "run_times": {"this_property": ["The learned potential PET-OMat, first guess at the structure, which DFT may not use (24 atoms): 11 s on 4 vCPUs (Intel Xeon).", "The learned potential PET-OMat, screening and relaxations of candidate slabs, 4 runs: from 11 s (at most 107 atoms) to 2.4 min (at most 96 atoms, 1 face) on 16 vCPUs, summing to 5.2 min.", "r²SCAN relaxation in a fixed cell (72 atoms, 24 k-points, spin-polarised, cell with vacuum, 5 steps): 4.8 min on 16 vCPUs (AMD EPYC).", "r²SCAN single point, 3 runs (spin-polarised): from 98 s (24 atoms, 960 k-points) to 4.8 min (72 atoms, 60 k-points, cell with vacuum) on 16 vCPUs (AMD EPYC), summing to 8.8 min.", "r²SCAN single point (24 atoms, 784 k-points, spin-polarised): 5 s on one H100 GPU.", "r²SCAN relaxation in a fixed cell, 2 runs (spin-polarised, cell with vacuum, 5 steps): 1.8 min (48 atoms, 40 k-points) and 2.4 min (72 atoms, 25 k-points) on 16 vCPUs (AMD EPYC).", "r²SCAN single point, 2 runs (spin-polarised, cell with vacuum): 3.3 min (72 atoms, 56 k-points) and 4.2 min (48 atoms, 96 k-points) on 16 vCPUs (AMD EPYC).", "Together these used 8.1 vCPU-hours and 5 s of an H100.", "These runs were for 3 cuts of its faces together."]}}